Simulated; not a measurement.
{"formula": "Ag2ZnIn2S5", "space_group": "Cm", "property": "piezoelectric response", "method": {"name": "r²SCAN, from the Berry phases and stresses of strained cells, the Born charges and the vibrations at Γ, at 0 K", "program": "dft", "known_error": "In our tests of r²SCAN on three crystals like wurtzite, d₃₃ was 2 to 20% from the measured one, and a soft crystal's coefficients, or those whose electrons' and atoms' parts largely cancel, can be much further off."}, "notes": ["The coefficients are the independent ones of one domain, in Voigt's notation, with x along a and y in the plane of a and b. e is for a held strain, and d for a free crystal.", "The remaining notes are on the crystal's structure and ground state.", "r²SCAN puts Cu's and Ag's filled d levels too high, so such a compound's gap is typically 0.6 to 1.1 eV too narrow, and can close."], "values": {"largest_longitudinal_e_C_per_m2": 0.34, "largest_longitudinal_d_pC_per_N": 6.4, "largest_shear_d_pC_per_N": 12.1, "size_of_hydrostatic_d_pC_per_N": 0.4, "largest_longitudinal_g_mV_m_per_N": 72.1, "largest_thickness_coupling_k2_percent": 1.3, "largest_shear_thickness_coupling_k2_percent": 4.0, "largest_clamped_film_e31f_C_per_m2": 0.36, "largest_harvesting_figure_GPa": 1.5, "e_C_per_m2": {"e11": 0.21, "e12": -0.02, "e13": -0.12, "e15": -0.24, "e24": 0.22, "e26": -0.04, "e31": -0.2, "e32": 0.21, "e33": -0.03, "e35": -0.13}, "d_pC_per_N": {"d11": 3.5, "d12": -0.6, "d13": -2.6, "d15": -9.9, "d24": 9.2, "d26": 0.1, "d31": -3.6, "d32": 3.5, "d33": 0.3, "d35": -5.9}, "elastic_constants_GPa": {"C11": 101, "C12": 39.3, "C13": 53.8, "C22": 91.3, "C23": 50.4, "C33": 81.0, "C44": 24.0, "C55": 21.9, "C66": 10.6, "C15": -1.7, "C25": -3.3, "C35": 6.9, "C46": -4.4}}, "structure": {"cell": {"a": 20.972, "b": 3.984, "c": 5.849, "beta": 106.12}, "sites": [["Ag", "2a", 0, 0, 0], ["Ag", "2a", 0.2118, 0, 0.206], ["Zn", "2a", 0.4117, 0, 0.4127], ["In", "2a", 0.6032, 0, 0.6118], ["In", "2a", 0.8092, 0, 0.8003], ["S", "2a", 0.1066, 0, 0.8678], ["S", "2a", 0.3167, 0, 0.067], ["S", "2a", 0.5033, 0, 0.2746], ["S", "2a", 0.7061, 0, 0.4747], ["S", "2a", 0.903, 0, 0.6209]], "relaxed_in": "r²SCAN", "starting_structure": "a calculated one, made by putting other elements into a structure from the Materials Project or the Crystallography Open Database and relaxing it with the learned potential PET-OMat"}, "ground_state": {"method": "r²SCAN", "program": "dft", "energy_above_hull_meV_per_atom": 21, "magnetic_order": "none"}, "notes_on_the_results": {"notes": ["The longitudinal e is largest in size along (x, y, z) = (−0.94, 0.00, 0.35), at −0.34 C/m². Of that, +0.67 comes from the electrons with the atoms held, and −1.01 from the atoms' shifts.", "A plate's most nearly longitudinal thickness vibration has a coupling k² of up to 1.3%, with the plate's normal along (x, y, z) = (−0.93, 0.00, 0.37). Along it, the static permittivity with the cell held is 9.4, and the stiffness against stretching is 101 GPa. A shear thickness vibration's k² is up to 4.0%, with the normal along (x, y, z) = (0.97, 0.00, 0.24). Its motion is along (x, y, z) = (−0.22, 0.00, 0.98), with an e of 0.30 C/m² in size and a stiffness at zero field of 24.7 GPa. The static permittivity along that normal is 9.7.", "In a film that its substrate holds in the plane, the transverse coefficient e₃₁,f, which is the charge on its faces for a stretch in the plane, is up to 0.36 C/m² in size, with the film's normal along (x, y, z) = (0.64, 0.00, 0.77). With that normal, e₃₁,f is +0.36 C/m² for a stretch along (x, y, z) = (0.77, 0.00, −0.64), against +0.29 for one across that. Of the +0.36, −0.69 comes from the electrons with the atoms held, and +1.05 from the atoms' shifts, to which the vibration at 212 cm⁻¹ (82% S, by kinetic energy) gives +0.55. The harvesting figure e₃₁,f²/ε is up to 1.5 GPa, with the normal along (x, y, z) = (0.64, 0.00, 0.77), where the film's relative permittivity is 9.8.", "In size, the largest longitudinal d is 6.4 pC/N, along (x, y, z) = (0.68, 0.00, 0.73). The largest voltage coefficient g of a plate with electrodes on its faces, which is d over the free crystal's permittivity, both along its normal, is 72.1 mV m/N, along (x, y, z) = (0.68, 0.00, 0.74). The largest shear coefficient of any cut is 12.1 pC/N in size, with the field along (x, y, z) = (0.97, 0.00, 0.23), and the shear in a plane that contains the field. The hydrostatic coefficient, which is the polarisation that an equal pressure on all sides gives, is 0.4 pC/N in size."]}, "run_times": {"this_property": ["r²SCAN DFPT Γ-point phonons, permittivity and Born charges with their ground state (10 atoms, 160 k-points, further k-points of its own for the field's response): 12 min on 4 vCPUs (Intel Xeon Platinum 8124M).", "r²SCAN single point with Berry-phase polarisation, 9 runs (10 atoms, 1,152 k-points): 1.8 to 3.2 min each on 16 vCPUs (AMD EPYC), summing to 22 min.", "Together these used 6.7 vCPU-hours."]}}